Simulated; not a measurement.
{"material": "amorphous Si₇₂Ba₁₉Mg₉ oxynitride with 59% N", "nominal_atomic_percent": {"Ba": 8.16, "Mg": 3.87, "N": 33.66, "O": 23.39, "Si": 30.93}, "how_its_cells_were_made": "The learned potential PET-MAD-S 1.6 cooled 6 melts of about 101 atoms (starting temperature 3400 to 4200 K) at 76 to 93 K/ps, with its pressure corrected to DFT's, to 45% of their starting temperature, and then to 300 K in a few ps. VASP, in r²SCAN+rVV10 without spin, then relaxed each glass's atoms and volume at 0 K. Springs kept the hot anions from pairing. So fast a quench leaves more disorder than a real glass has, and the composition may really crystallise or unmix.", "cell": "Number 1 of 6. One cell's values scatter about the glass's.", "atoms_in_the_cell": {"Ba": 8, "Mg": 4, "N": 34, "O": 23, "Si": 31}, "structure": {"method": "A learned potential's quench, last relaxed in r²SCAN+rVV10 by our DFT code.", "cubic_cell_side_angstrom": 11.119, "positions_angstrom": {"Ba": [[1.64, 8.7, 8.04], [6.73, 5.64, 5.17], [1.39, 8.66, 1.03], [3.21, 6.06, 4.19], [9.18, 2.09, 5.8], [3.33, 5.22, 10.16], [4.9, 10.19, 3.85], [0.97, 1.82, 2.98]], "Mg": [[7.9, 8.44, 7.49], [10.15, 3.17, 9.19], [7.14, 3.87, 10.41], [9.09, 6.57, 10.8]], "N": [[8.51, 2.4, 10.67], [10.01, 3.81, 1.41], [10.78, 7.67, 10.0], [2.64, 8.11, 10.22], [10.22, 6.85, 4.31], [5.29, 1.03, 7.92], [6.82, 8.23, 1.16], [4.65, 9.36, 8.65], [7.29, 5.73, 0.13], [10.01, 6.62, 1.53], [1.1, 5.19, 5.51], [10.52, 0.95, 1.02], [0.85, 5.35, 11.07], [5.74, 3.79, 0.92], [2.61, 1.25, 7.57], [6.5, 2.74, 5.81], [4.9, 1.22, 0.44], [9.85, 4.05, 4.18], [9.73, 5.32, 9.29], [0.75, 3.33, 7.87], [8.72, 8.87, 5.53], [2.02, 0.36, 0.49], [7.08, 10.93, 1.48], [5.02, 7.26, 10.86], [6.87, 0.05, 9.76], [8.45, 2.16, 2.47], [9.18, 1.18, 8.32], [3.03, 2.34, 9.78], [6.44, 9.8, 6.97], [10.18, 11.07, 4.45], [11.05, 10.46, 9.81], [8.9, 9.02, 2.83], [5.72, 1.79, 3.09], [1.75, 0.18, 5.0]], "O": [[9.99, 4.71, 6.83], [3.3, 2.62, 1.53], [0.39, 8.87, 5.55], [4.65, 3.37, 7.87], [7.65, 7.77, 9.58], [7.55, 11.09, 4.04], [1.09, 5.9, 8.27], [0.8, 5.23, 2.82], [7.78, 6.24, 7.33], [4.63, 4.0, 4.31], [4.03, 8.27, 2.34], [4.87, 9.84, 0.04], [0.48, 1.78, 9.77], [7.12, 2.78, 8.62], [0.01, 10.93, 7.07], [9.27, 9.54, 8.51], [5.52, 6.2, 2.29], [9.07, 9.34, 0.18], [3.76, 10.16, 6.26], [10.12, 7.23, 7.13], [7.64, 4.8, 2.76], [4.1, 1.44, 5.19], [4.68, 7.72, 6.06]], "Si": [[1.61, 2.19, 8.65], [5.95, 11.06, 0.12], [11.04, 5.21, 1.35], [8.97, 3.79, 2.8], [6.73, 7.26, 10.76], [9.28, 5.88, 7.73], [7.26, 1.01, 2.76], [7.99, 9.43, 1.4], [11.03, 5.24, 4.3], [0.31, 10.57, 5.43], [7.94, 1.42, 9.42], [5.22, 7.64, 1.48], [3.95, 1.92, 8.4], [10.12, 7.96, 5.65], [8.87, 10.03, 4.31], [4.18, 8.67, 10.16], [3.2, 1.49, 0.2], [5.23, 2.55, 4.65], [0.58, 4.76, 7.04], [9.98, 9.1, 9.97], [10.15, 10.96, 8.37], [5.0, 2.48, 1.62], [5.93, 10.62, 8.37], [0.15, 6.07, 9.69], [2.99, 0.52, 6.04], [9.63, 7.48, 2.86], [6.02, 2.52, 7.39], [4.9, 9.06, 6.92], [0.47, 0.57, 10.93], [9.42, 2.18, 0.96], [6.54, 5.11, 1.54]]}}, "density": {"method": "The volume that VASP's r²SCAN+rVV10 gave after the learned potential's quench.", "known_error": "It was 4% from the measured density (root mean square) in 45 oxide glasses and dense films.", "g_per_cm3": 3.52}, "thermal_conductivity": {"method": "Calculated by the harmonic theory of Allen and Feldman, in r²SCAN+rVV10 without spin, by our plane-wave PAW DFT code. That relaxed the cell's atoms again at its volume, to 0.003 eV/Å, and found its force constants by perturbation theory, at 500 eV and Γ. They were interpolated to 4×4×4 wavevectors, with the long-ranged forces of the Born charges. A mode's diffusivity sums its couplings to the others by the heat flux, and we gave that sum's delta function a Gaussian's standard deviation of 1.5 meV, which is four spacings of the lower half of the modes. The modes have Bose–Einstein statistics, and the structure is frozen at every temperature. Anharmonicity, the long free paths of sound waves, any electrons' heat and a film's interfaces are left out.", "known_error": "It usually reads low, and it failed its check on films. For about 55 bulk oxide glasses at room temperature, it gave a median 0.8 of the measured value, and 0.65 to 1.1 for eight in ten. About a quarter of those were measured as diffusivities, which we multiplied by our own heat capacities. For 19 oxide and nitride films the median was 0.8 too, but that range was 0.5 to 1.6, and it predicted the changes between one laboratory's films no better than assuming none. In–Zn and In–Ga–Zn oxides read 0.45 to 0.75, and no oxide of Hf or Zr could be checked. Other temperatures are nearly unchecked, and the cold values can be much lower still, as Si₃N₄'s was at 100 K.", "at_300_k_w_per_m_k": 0.757, "along_x_y_and_z_at_300_k_w_per_m_k": [0.69, 0.758, 0.824], "by_temperature_w_per_m_k": {"100 K": 0.318, "150 K": 0.481, "200 K": 0.602, "250 K": 0.691, "300 K": 0.757, "400 K": 0.847, "500 K": 0.901, "600 K": 0.936}}, "dielectric_response": {"method": "Perturbation theory in r²SCAN+rVV10 by our DFT code, on a shifted 2×2×2 mesh, with the ions' part from the harmonic modes at Γ. One soft mode can dominate that part in a cell.", "known_error": "These weren't themselves checked against measurements. In 356 oxide cells both constants were a median 2% above those of a method in VASP, whose static constant erred by about 25% against measured oxides. That one was 1.6 to 1.8 times too high for five of nine films with much La or Zr, and only 0.4 to 0.6 of the four highest measured constants, those of Nb₂O₅, SrTa₂O₆, LaLuO₃ and a bismuth borate.", "electronic_dielectric_constant": 3.42, "static_dielectric_constant": 10.0, "mean_born_charges_e": {"Ba": 2.67, "Mg": 2.05, "N": -2.31, "O": -2.0, "Si": 3.06}}, "run_times": ["r²SCAN+rVV10 relaxation, perturbation theory with a field and Allen–Feldman sums in our DFT code (100 atoms): 482 s on 16 vCPUs (AMD EPYC)."]}